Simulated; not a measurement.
{"formula": "La5Bi3", "space_group": "P6_3/mcm", "property": "magnetic moments under pressure", "method": {"name": "r²SCAN+rVV10, from cells of slightly less and more volume with the shape and atoms relaxed, at 0 K", "program": "dft", "known_error": "In our tests of r²SCAN on three strongly magnetic metals, the net moment's fall with pressure was within 12% of the measured one in two of them, but three times too small in YFe₂, and in 29 crystals whose d ln m/d ln V was 1 or more, another meta-GGA found no magnetic order in half, and typically differed by a factor of two in the rest."}, "notes": ["The values leave out spin–orbit coupling."], "caution": "The crystal's structure or ground state is in some doubt; see the notes after the results.", "structure": {"cell": {"a": 9.688, "c": 6.7}, "sites": [["La", "4d", "1/3", "2/3", 0], ["La", "6g", 0.2522, 0, 0.25], ["Bi", "6g", 0.6156, 0, 0.25]], "relaxed_in": "r²SCAN+rVV10", "starting_structure": "a calculated one from the Materials Project"}, "values": {"log_moment_slope_with_log_volume": 2.06, "hydrostatic_bulk_modulus_GPa": 54.2}, "ground_state": {"method": "r²SCAN+rVV10", "program": "dft", "energy_above_hull_meV_per_atom": 12, "magnetic_order": "ferromagnetic", "kind_of_order_is_decided_in_this_method": false}, "notes_on_the_results": {"notes": ["With 2% less and more volume (steps of 0.02 in ln V), and the shape and atoms relaxed, in the same magnetic order, the pressure changes by +1.13 and −1.04 GPa, which is a bulk modulus of 54.2 GPa. Each 1% of volume changes a by 0.28% and c by 0.43%.", "The integral of the spin density's size, which is 0.25 μB per atom, changes by −4.15% when squeezed and by +4.07% when stretched, so d ln m/d ln V is 2.06. The net moment changes by −0.066 and +0.064 μB per formula unit.", "The remaining notes are on the crystal's structure and ground state.", "Learned potentials relaxed some other structures of this formula and put them higher, and DFT didn't calculate them, so one may still be lower.", "The magnetic order is undecided, since the lowest states are too close to rank with confidence. DFT often gives a metal weak moments that the real one lacks, so this one's may not be real."]}, "run_times": {"this_property": ["r²SCAN+rVV10 relaxation in a fixed cell, 5 runs (16 atoms, 200 k-points, spin-polarised): from 73 s (2 steps) to 99 s (3 steps) on 16 vCPUs (AMD EPYC), summing to 6.6 min."]}}